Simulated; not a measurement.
{"material": "amorphous Zr₀.₉Sc₀.₁O₁.₁₉N₀.₅₁ on GaN", "family": "amorphous insulators on GaN and silicon carbide", "design": {"channel": "GaN", "host": "Zr", "guest": "Sc", "share": 0.1, "nitrogen": 0.3}, "what": "one periodic stack of amorphous Zr₀.₉Sc₀.₁O₁.₁₉N₀.₅₁ and GaN(0001), with two interfaces", "formula": "Ga120Sc4Zr36H18N142O54", "method": "Quenched from the melt with the learned potential PET-MAD, and partly relaxed in r²SCAN with the channel's inner planes held. The barriers use this stack's line-up, HSE06 edges for the channel, and dielectric-dependent PBE0 edges for the vibrating glass. The channel is two mirrored halves, whose backs are capped with hydrogen and face each other across a gap.", "check_against_measurements": {"summary": "Barriers for holes were compared with 18 photoemission values from three groups, mostly of simple oxides on GaN. A change of insulator within one group's values was 0.63 eV off, against 1.03 eV for predicting no change, but among the metal oxides alone it was hardly better than predicting no change. Barriers for electrons failed the same check (1.6 eV off, no better than no change), and oxynitrides, the interface's own dipole and the other properties are unchecked.", "properties": {"barrier for holes": {"bar": "missed, with an error in a change of 0.63 eV, where 0.5 was allowed and predicting no change gives 1.03", "least_change_taken_as_resolved": "0.65 eV"}}, "failed": {"barrier for electrons": "an error in a change of 1.63 eV, against a bar of 0.50 and 1.60 for predicting no change"}}, "known_limit": "Against 12 measured cases on GaN and SiC, ten of this method's conduction edges were within about 0.8 eV, as often high as low. MgO's was about 3 eV too low, and that of an oxide of Al and Ti 1.5 eV too high. So a change in the barrier for electrons between insulators was no better than predicting none.", "caveats": ["By our own rule, a cell is partly crystallised if its cations' strongest Bragg peak is over half a perfect crystal's. Glassy ones have 0.15 to 0.4 of it, and some lie between.", "The hybrid's gaps of these glasses can miss those of real films by about 2 eV either way. Silica's is 9.9 eV against a measured 8.9 (Afanas'ev and Stesmans, 2000), and MgO's barriers on GaN are 2.3 eV for holes and 0.1 for electrons, against a measured 1.2 and 2.8 (Supardan and colleagues, 2019)."], "against_photoemission": "This very pair wasn't compared. In the check's ZrO₂ on GaN, the insulator's conduction edge over the channel's valence edge is 0.32 eV below one group's measured value, and the barrier for holes is 0.75 eV above one group's measured value. Nitrogen moves the valence edge, and this design may miss by another amount.", "quench_ps": 13.8, "partly_crystallised": false, "strongest_bragg_peak_of_the_cations": 0.474, "barriers_ev": {"electrons": 0.199, "holes": 0.524}, "r2scan_gap_at_one_k_point_ev": 2.221, "largest_force_left_ev_angstrom": 0.314, "structure_from_learned_potential": {"lattice_angstrom": [[9.567, 5.524, 0.0], [-9.567, 5.524, 0.0], [0.0, 0.0, 44.739]], "sites_fractional": [["Ga", 0.0053, 0.4986, 0.6312], ["Ga", 0.1736, 0.8339, 0.6304], ["Ga", 0.0053, 0.9992, 0.6252], ["Ga", 0.1731, 0.331, 0.6254], ["Ga", 0.3416, 0.6649, 0.6269], ["Ga", 0.3378, 0.166, 0.6275], ["Ga", 0.5081, 0.4982, 0.623], ["Ga", 0.6734, 0.8338, 0.6259], ["Ga", 0.5032, 0.9974, 0.6295], ["Ga", 0.6714, 0.3287, 0.6269], ["Ga", 0.8382, 0.6653, 0.6271], ["Ga", 0.8377, 0.1664, 0.6269], ["N", 0.1716, 0.6651, 0.6152], ["N", 0.3376, 0.9977, 0.6137], ["N", 0.1715, 0.165, 0.6117], ["N", 0.3394, 0.4994, 0.6122], ["N", 0.5055, 0.8332, 0.613], ["N", 0.5056, 0.3299, 0.6117], ["N", 0.6746, 0.6685, 0.6117], ["N", 0.8382, 0.001, 0.6127], ["N", 0.6692, 0.1615, 0.613], ["N", 0.8391, 0.4969, 0.614], ["N", 0.0071, 0.8314, 0.6131], ["N", 0.004, 0.3342, 0.6135], ["Ga", 0.1666, 0.6664, 0.5704], ["Ga", 0.3336, 0.9991, 0.57], ["Ga", 0.1676, 0.1665, 0.5686], ["Ga", 0.3337, 0.5003, 0.5685], ["Ga", 0.5006, 0.834, 0.5693], ["Ga", 0.5005, 0.3318, 0.5685], ["Ga", 0.6686, 0.6676, 0.5684], ["Ga", 0.834, 0.0006, 0.5689], ["Ga", 0.6663, 0.1653, 0.5694], ["Ga", 0.8345, 0.4993, 0.5699], ["Ga", 0.0015, 0.8328, 0.5694], ["Ga", 0.0001, 0.3342, 0.5696], ["N", 0.0, 0.5, 0.5548], ["N", 0.1667, 0.8333, 0.5548], ["N", 0.0, 0.0, 0.5548], ["N", 0.1667, 0.3333, 0.5548], ["N", 0.3333, 0.6667, 0.5548], ["N", 0.3333, 0.1667, 0.5548], ["N", 0.5, 0.5, 0.5548], ["N", 0.6667, 0.8333, 0.5548], ["N", 0.5, 0.0, 0.5548], ["N", 0.6667, 0.3333, 0.5548], ["N", 0.8333, 0.6667, 0.5548], ["N", 0.8333, 0.1667, 0.5548], ["Ga", 0.0, 0.5, 0.511], ["Ga", 0.1667, 0.8333, 0.511], ["Ga", 0.0, 0.0, 0.511], ["Ga", 0.1667, 0.3333, 0.511], ["Ga", 0.3333, 0.6667, 0.511], ["Ga", 0.3333, 0.1667, 0.511], ["Ga", 0.5, 0.5, 0.511], ["Ga", 0.6667, 0.8333, 0.511], ["Ga", 0.5, 0.0, 0.511], ["Ga", 0.6667, 0.3333, 0.511], ["Ga", 0.8333, 0.6667, 0.511], ["Ga", 0.8333, 0.1667, 0.511], ["N", 0.1667, 0.6667, 0.4967], ["N", 0.3333, 1.0, 0.4967], ["N", 0.1667, 0.1667, 0.4967], ["N", 0.3333, 0.5, 0.4967], ["N", 0.5, 0.8333, 0.4967], ["N", 0.5, 0.3333, 0.4967], ["N", 0.6667, 0.6667, 0.4967], ["N", 0.8333, 1.0, 0.4967], ["N", 0.6667, 0.1667, 0.4967], ["N", 0.8333, 0.5, 0.4967], ["N", 0.0, 0.8333, 0.4967], ["N", 1.0, 0.3333, 0.4967], ["Ga", 0.1667, 0.6667, 0.453], ["Ga", 0.3333, 1.0, 0.453], ["Ga", 0.1667, 0.1667, 0.453], ["Ga", 0.3333, 0.5, 0.453], ["Ga", 0.5, 0.8333, 0.453], ["Ga", 0.5, 0.3333, 0.453], ["Ga", 0.6667, 0.6667, 0.453], ["Ga", 0.8333, 1.0, 0.453], ["Ga", 0.6667, 0.1667, 0.453], ["Ga", 0.8333, 0.5, 0.453], ["Ga", 0.0, 0.8333, 0.453], ["Ga", 1.0, 0.3333, 0.453], ["N", 0.0, 0.5, 0.4387], ["N", 0.1667, 0.8333, 0.4387], ["N", 0.0, 0.0, 0.4387], ["N", 0.1667, 0.3333, 0.4387], ["N", 0.3333, 0.6667, 0.4387], ["N", 0.3333, 0.1667, 0.4387], ["N", 0.5, 0.5, 0.4387], ["N", 0.6667, 0.8333, 0.4387], ["N", 0.5, 0.0, 0.4387], ["N", 0.6667, 0.3333, 0.4387], ["N", 0.8333, 0.6667, 0.4387], ["N", 0.8333, 0.1667, 0.4387], ["Ga", 0.0, 0.5, 0.3949], ["Ga", 0.1667, 0.8333, 0.3949], ["Ga", 0.0, 0.0, 0.3949], ["Ga", 0.1667, 0.3333, 0.3949], ["Ga", 0.3333, 0.6667, 0.3949], ["Ga", 0.3333, 0.1667, 0.3949], ["Ga", 0.5, 0.5, 0.3949], ["Ga", 0.6667, 0.8333, 0.3949], ["Ga", 0.5, 0.0, 0.3949], ["Ga", 0.6667, 0.3333, 0.3949], ["Ga", 0.8333, 0.6667, 0.3949], ["Ga", 0.8333, 0.1667, 0.3949], ["N", 0.1667, 0.6667, 0.3806], ["N", 0.3333, 1.0, 0.3806], ["N", 0.1667, 0.1667, 0.3806], ["N", 0.3333, 0.5, 0.3806], ["N", 0.5, 0.8333, 0.3806], ["N", 0.5, 0.3333, 0.3806], ["N", 0.6667, 0.6667, 0.3806], ["N", 0.8333, 1.0, 0.3806], ["N", 0.6667, 0.1667, 0.3806], ["N", 0.8333, 0.5, 0.3806], ["N", 0.0, 0.8333, 0.3806], ["N", 1.0, 0.3333, 0.3806], ["H", 0.3333, 1.0, 0.3578], ["H", 0.1667, 0.1667, 0.3578], ["H", 0.3333, 0.5, 0.3578], ["H", 0.5, 0.8333, 0.3578], ["H", 0.6667, 0.6667, 0.3578], ["H", 0.6667, 0.1667, 0.3578], ["H", 0.8333, 0.5, 0.3578], ["H", 0.0, 0.8333, 0.3578], ["H", 1.0, 0.3333, 0.3578], ["Ga", 0.998, 0.5036, 0.9993], ["Ga", 0.167, 0.8329, 0.0036], ["Ga", 0.9953, 0.9985, 0.0038], ["Ga", 0.1649, 0.3353, 0.0008], ["Ga", 0.3308, 0.6663, 0.998], ["Ga", 0.33, 0.1692, 0.999], ["Ga", 0.5025, 0.503, 0.9971], ["Ga", 0.6616, 0.8345, 0.9989], ["Ga", 0.5012, 0.0023, 0.0013], ["Ga", 0.6645, 0.3331, 0.0001], ["Ga", 0.8309, 0.6698, 0.998], ["Ga", 0.8324, 0.1686, 0.9999], ["N", 0.1659, 0.6646, 0.0149], ["N", 0.3338, 0.0045, 0.0145], ["N", 0.1643, 0.1684, 0.0147], ["N", 0.335, 0.4998, 0.0132], ["N", 0.4951, 0.8329, 0.014], ["N", 0.4974, 0.3349, 0.013], ["N", 0.6654, 0.6681, 0.0137], ["N", 0.8282, 0.0007, 0.0149], ["N", 0.6663, 0.169, 0.0149], ["N", 0.8312, 0.5024, 0.0133], ["N", 0.9978, 0.8317, 0.015], ["N", 0.9991, 0.3371, 0.0138], ["Ga", 0.167, 0.6654, 0.0582], ["Ga", 0.3341, 0.0013, 0.0583], ["Ga", 0.1673, 0.1675, 0.0584], ["Ga", 0.3346, 0.5004, 0.0573], ["Ga", 0.4993, 0.8327, 0.0577], ["Ga", 0.4997, 0.3342, 0.0573], ["Ga", 0.6664, 0.6665, 0.0573], ["Ga", 0.8315, 0.9999, 0.0583], ["Ga", 0.6669, 0.1672, 0.0583], ["Ga", 0.8333, 0.5007, 0.0574], ["Ga", 0.9989, 0.832, 0.0586], ["Ga", 0.9998, 0.334, 0.0578], ["N", 0.0, 0.5, 0.0724], ["N", 0.1667, 0.8333, 0.0724], ["N", 0.0, 0.0, 0.0724], ["N", 0.1667, 0.3333, 0.0724], ["N", 0.3333, 0.6667, 0.0724], ["N", 0.3333, 0.1667, 0.0724], ["N", 0.5, 0.5, 0.0724], ["N", 0.6667, 0.8333, 0.0724], ["N", 0.5, 0.0, 0.0724], ["N", 0.6667, 0.3333, 0.0724], ["N", 0.8333, 0.6667, 0.0724], ["N", 0.8333, 0.1667, 0.0724], ["Ga", 0.0, 0.5, 0.1161], ["Ga", 0.1667, 0.8333, 0.1161], ["Ga", 0.0, 0.0, 0.1161], ["Ga", 0.1667, 0.3333, 0.1161], ["Ga", 0.3333, 0.6667, 0.1161], ["Ga", 0.3333, 0.1667, 0.1161], ["Ga", 0.5, 0.5, 0.1161], ["Ga", 0.6667, 0.8333, 0.1161], ["Ga", 0.5, 0.0, 0.1161], ["Ga", 0.6667, 0.3333, 0.1161], ["Ga", 0.8333, 0.6667, 0.1161], ["Ga", 0.8333, 0.1667, 0.1161], ["N", 0.1667, 0.6667, 0.1304], ["N", 0.3333, 1.0, 0.1304], ["N", 0.1667, 0.1667, 0.1304], ["N", 0.3333, 0.5, 0.1304], ["N", 0.5, 0.8333, 0.1304], ["N", 0.5, 0.3333, 0.1304], ["N", 0.6667, 0.6667, 0.1304], ["N", 0.8333, 1.0, 0.1304], ["N", 0.6667, 0.1667, 0.1304], ["N", 0.8333, 0.5, 0.1304], ["N", 0.0, 0.8333, 0.1304], ["N", 1.0, 0.3333, 0.1304], ["Ga", 0.1667, 0.6667, 0.1742], ["Ga", 0.3333, 1.0, 0.1742], ["Ga", 0.1667, 0.1667, 0.1742], ["Ga", 0.3333, 0.5, 0.1742], ["Ga", 0.5, 0.8333, 0.1742], ["Ga", 0.5, 0.3333, 0.1742], ["Ga", 0.6667, 0.6667, 0.1742], ["Ga", 0.8333, 1.0, 0.1742], ["Ga", 0.6667, 0.1667, 0.1742], ["Ga", 0.8333, 0.5, 0.1742], ["Ga", 0.0, 0.8333, 0.1742], ["Ga", 1.0, 0.3333, 0.1742], ["N", 0.0, 0.5, 0.1885], ["N", 0.1667, 0.8333, 0.1885], ["N", 0.0, 0.0, 0.1885], ["N", 0.1667, 0.3333, 0.1885], ["N", 0.3333, 0.6667, 0.1885], ["N", 0.3333, 0.1667, 0.1885], ["N", 0.5, 0.5, 0.1885], ["N", 0.6667, 0.8333, 0.1885], ["N", 0.5, 0.0, 0.1885], ["N", 0.6667, 0.3333, 0.1885], ["N", 0.8333, 0.6667, 0.1885], ["N", 0.8333, 0.1667, 0.1885], ["Ga", 0.0, 0.5, 0.2322], ["Ga", 0.1667, 0.8333, 0.2322], ["Ga", 0.0, 0.0, 0.2322], ["Ga", 0.1667, 0.3333, 0.2322], ["Ga", 0.3333, 0.6667, 0.2322], ["Ga", 0.3333, 0.1667, 0.2322], ["Ga", 0.5, 0.5, 0.2322], ["Ga", 0.6667, 0.8333, 0.2322], ["Ga", 0.5, 0.0, 0.2322], ["Ga", 0.6667, 0.3333, 0.2322], ["Ga", 0.8333, 0.6667, 0.2322], ["Ga", 0.8333, 0.1667, 0.2322], ["N", 0.1667, 0.6667, 0.2465], ["N", 0.3333, 1.0, 0.2465], ["N", 0.1667, 0.1667, 0.2465], ["N", 0.3333, 0.5, 0.2465], ["N", 0.5, 0.8333, 0.2465], ["N", 0.5, 0.3333, 0.2465], ["N", 0.6667, 0.6667, 0.2465], ["N", 0.8333, 1.0, 0.2465], ["N", 0.6667, 0.1667, 0.2465], ["N", 0.8333, 0.5, 0.2465], ["N", 0.0, 0.8333, 0.2465], ["N", 1.0, 0.3333, 0.2465], ["H", 0.3333, 1.0, 0.2693], ["H", 0.1667, 0.1667, 0.2693], ["H", 0.3333, 0.5, 0.2693], ["H", 0.5, 0.8333, 0.2693], ["H", 0.6667, 0.6667, 0.2693], ["H", 0.6667, 0.1667, 0.2693], ["H", 0.8333, 0.5, 0.2693], ["H", 0.0, 0.8333, 0.2693], ["H", 1.0, 0.3333, 0.2693], ["O", 0.8412, 0.1752, 0.6697], ["N", 0.5086, 0.9853, 0.6725], ["O", 0.7195, 0.3249, 0.9038], ["Zr", 0.3653, 0.5112, 0.75], ["N", 0.9494, 0.8134, 0.8497], ["O", 0.1809, 0.8271, 0.9621], ["O", 0.1743, 0.6961, 0.7279], ["O", 0.4527, 0.0738, 0.9026], ["Zr", 0.4354, 0.072, 0.8588], ["O", 0.2277, 0.923, 0.7842], ["Zr", 0.4887, 0.6621, 0.9313], ["N", 0.8625, 0.6002, 0.8991], ["Zr", 0.6801, 0.482, 0.93], ["O", 0.9828, 0.9951, 0.9622], ["Zr", 0.5023, 0.3262, 0.6895], ["O", 0.0106, 0.5273, 0.9567], ["Zr", 0.3623, 0.3767, 0.8753], ["O", 0.6152, 0.2275, 0.8394], ["N", 0.3198, 0.6317, 0.9564], ["Zr", 0.4775, 0.6414, 0.8131], ["O", 0.5364, 0.5046, 0.6643], ["N", 0.2705, 0.4396, 0.7914], ["O", 0.9561, 0.0232, 0.9019], ["O", 0.1646, 0.3376, 0.8463], ["N", 0.1835, 0.8356, 0.6745], ["O", 0.1869, 0.2098, 0.894], ["Zr", 0.2892, 0.7897, 0.768], ["O", 0.3041, 0.616, 0.8392], ["N", 0.3007, 0.1533, 0.956], ["N", 0.1127, 0.6235, 0.7886], ["O", 0.4225, 0.9419, 0.7363], ["O", 0.1613, 0.4373, 0.7293], ["Zr", 0.4273, 0.1185, 0.756], ["Zr", 0.1033, 0.4595, 0.8177], ["Zr", 0.7839, 0.6623, 0.7566], ["O", 0.8982, 0.3009, 0.8403], ["O", 0.0517, 0.0808, 0.8378], ["O", 0.3146, 0.4971, 0.9037], ["Zr", 0.7516, 0.6588, 0.8663], ["N", 0.3389, 0.1785, 0.6695], ["Zr", 0.8576, 0.9351, 0.6997], ["O", 0.3987, 0.246, 0.7877], ["O", 0.6898, 0.8235, 0.6678], ["O", 0.8219, 0.1807, 0.9592], ["Zr", 0.666, 0.1371, 0.6957], ["Zr", 0.6092, 0.8445, 0.7569], ["O", 0.0527, 0.5895, 0.8468], ["Zr", 0.5797, 0.3629, 0.8161], ["Zr", 0.3479, 0.8188, 0.6946], ["Zr", 0.8625, 0.9147, 0.8175], ["O", 0.8514, 0.6596, 0.6679], ["N", 0.5701, 0.2379, 0.7247], ["Zr", 0.0317, 0.3229, 0.6924], ["Sc", 0.734, 0.3433, 0.7527], ["O", 0.7247, 0.0608, 0.9002], ["N", 0.5763, 0.6431, 0.7726], ["Zr", 0.7158, 0.1228, 0.8187], ["Zr", 0.1562, 0.488, 0.9325], ["Zr", 0.817, 0.8526, 0.9348], ["Zr", 0.8692, 0.4389, 0.8747], ["O", 0.6605, 0.33, 0.9583], ["Zr", 0.9877, 0.6813, 0.6974], ["Zr", 0.2627, 0.7204, 0.8697], ["Zr", 0.3235, 0.9996, 0.9392], ["Zr", 0.9822, 0.1935, 0.8722], ["N", 0.8776, 0.551, 0.7358], ["N", 0.9259, 0.7989, 0.7872], ["O", 0.9638, 0.339, 0.7824], ["O", 0.8126, 0.0412, 0.8474], ["O", 0.5038, 0.0239, 0.9591], ["O", 0.445, 0.7889, 0.8931], ["N", 0.2344, 0.8809, 0.8511], ["O", 0.1356, 0.9165, 0.9123], ["O", 0.6566, 0.3015, 0.6683], ["Sc", 0.0845, 0.9616, 0.7588], ["O", 0.4332, 0.7013, 0.7258], ["O", 0.7536, 0.4956, 0.8435], ["O", 0.1703, 0.3335, 0.6661], ["O", 0.9937, 0.353, 0.8965], ["O", 0.4597, 0.4596, 0.7185], ["O", 0.6201, 0.1836, 0.7832], ["O", 0.1412, 0.6404, 0.9056], ["O", 0.3795, 0.6769, 0.669], ["O", 0.0037, 0.9947, 0.6666], ["O", 0.5272, 0.5147, 0.9541], ["O", 0.1408, 0.3173, 0.9576], ["Zr", 0.2294, 0.2432, 0.8108], ["O", 0.0749, 0.1217, 0.7797], ["Zr", 0.0636, 0.7576, 0.8195], ["Zr", 0.1294, 0.1484, 0.9375], ["N", 0.9795, 0.8525, 0.7205], ["O", 0.4684, 0.4541, 0.8337], ["O", 0.5487, 0.9719, 0.8424], ["O", 0.8663, 0.2924, 0.729], ["N", 0.6496, 0.8231, 0.9569], ["Zr", 0.5378, 0.6537, 0.6905], ["Sc", 0.9175, 0.1605, 0.757], ["Sc", 0.1743, 0.0179, 0.6905], ["O", 0.2589, 0.085, 0.7326], ["O", 0.0126, 0.4939, 0.6742], ["O", 0.5524, 0.4535, 0.893], ["N", 0.6798, 0.7463, 0.8998], ["N", 0.838, 0.6786, 0.9545], ["N", 0.4497, 0.789, 0.7876], ["Zr", 0.0179, 0.696, 0.933], ["O", 0.6968, 0.4691, 0.781], ["N", 0.3294, 0.1797, 0.8505], ["Zr", 0.6407, 0.8885, 0.8744], ["O", 0.7159, 0.0005, 0.7222], ["Zr", 0.6771, 0.1591, 0.9323], ["Zr", 0.0351, 0.5057, 0.7495], ["Zr", 0.1208, 0.991, 0.8702], ["N", 0.7678, 0.0051, 0.7861], ["N", 0.6696, 0.763, 0.837], ["O", 0.9943, 0.132, 0.7177], ["O", 0.7034, 0.7507, 0.723]]}, "structure_after_r2scan": {"lattice_angstrom": [[9.567, 5.524, 0.0], [-9.567, 5.524, 0.0], [0.0, 0.0, 44.739]], "sites_fractional": [["Ga", 0.0016, 0.499, 0.6309], ["Ga", 0.1688, 0.8348, 0.6304], ["Ga", 0.0004, 0.9999, 0.6252], ["Ga", 0.1695, 0.3316, 0.6263], ["Ga", 0.3373, 0.6663, 0.6269], ["Ga", 0.3345, 0.1666, 0.6275], ["Ga", 0.5046, 0.4999, 0.6233], ["Ga", 0.669, 0.8337, 0.626], ["Ga", 0.4993, 0.9978, 0.6297], ["Ga", 0.6683, 0.3305, 0.6271], ["Ga", 0.8345, 0.6654, 0.627], ["Ga", 0.834, 0.1672, 0.6273], ["N", 0.1679, 0.6661, 0.6151], ["N", 0.3343, 0.9984, 0.6136], ["N", 0.1678, 0.1659, 0.6119], ["N", 0.3356, 0.5001, 0.6125], ["N", 0.5021, 0.8338, 0.6129], ["N", 0.503, 0.3318, 0.612], ["N", 0.6713, 0.6691, 0.6117], ["N", 0.8337, 0.0015, 0.6127], ["N", 0.6662, 0.1631, 0.6133], ["N", 0.8362, 0.4976, 0.6139], ["N", 0.0029, 0.8325, 0.6131], ["N", 0.0009, 0.3343, 0.6136], ["Ga", 0.1661, 0.6666, 0.5704], ["Ga", 0.3333, 0.9992, 0.57], ["Ga", 0.1673, 0.1668, 0.5688], ["Ga", 0.3331, 0.5002, 0.5688], ["Ga", 0.5002, 0.8341, 0.5694], ["Ga", 0.5003, 0.3321, 0.5687], ["Ga", 0.6682, 0.6677, 0.5685], ["Ga", 0.8333, 0.0007, 0.5689], ["Ga", 0.666, 0.1655, 0.5696], ["Ga", 0.8341, 0.4994, 0.5699], ["Ga", 0.0012, 0.833, 0.5695], ["Ga", 0.9997, 0.3341, 0.5698], ["N", 0.0, 0.5, 0.5548], ["N", 0.1667, 0.8333, 0.5548], ["N", 0.0, 0.0, 0.5548], ["N", 0.1667, 0.3333, 0.5548], ["N", 0.3333, 0.6667, 0.5548], ["N", 0.3333, 0.1667, 0.5548], ["N", 0.5, 0.5, 0.5548], ["N", 0.6667, 0.8333, 0.5548], ["N", 0.5, 0.0, 0.5548], ["N", 0.6667, 0.3333, 0.5548], ["N", 0.8333, 0.6667, 0.5548], ["N", 0.8333, 0.1667, 0.5548], ["Ga", 0.0, 0.5, 0.511], ["Ga", 0.1667, 0.8333, 0.511], ["Ga", 0.0, 0.0, 0.511], ["Ga", 0.1667, 0.3333, 0.511], ["Ga", 0.3333, 0.6667, 0.511], ["Ga", 0.3333, 0.1667, 0.511], ["Ga", 0.5, 0.5, 0.511], ["Ga", 0.6667, 0.8333, 0.511], ["Ga", 0.5, 0.0, 0.511], ["Ga", 0.6667, 0.3333, 0.511], ["Ga", 0.8333, 0.6667, 0.511], ["Ga", 0.8333, 0.1667, 0.511], ["N", 0.1667, 0.6667, 0.4967], ["N", 0.3333, 1.0, 0.4967], ["N", 0.1667, 0.1667, 0.4967], ["N", 0.3333, 0.5, 0.4967], ["N", 0.5, 0.8333, 0.4967], ["N", 0.5, 0.3333, 0.4967], ["N", 0.6667, 0.6667, 0.4967], ["N", 0.8333, 1.0, 0.4967], ["N", 0.6667, 0.1667, 0.4967], ["N", 0.8333, 0.5, 0.4967], ["N", 0.0, 0.8333, 0.4967], ["N", 1.0, 0.3333, 0.4967], ["Ga", 0.1667, 0.6667, 0.453], ["Ga", 0.3333, 1.0, 0.453], ["Ga", 0.1667, 0.1667, 0.453], ["Ga", 0.3333, 0.5, 0.453], ["Ga", 0.5, 0.8333, 0.453], ["Ga", 0.5, 0.3333, 0.453], ["Ga", 0.6667, 0.6667, 0.453], ["Ga", 0.8333, 1.0, 0.453], ["Ga", 0.6667, 0.1667, 0.453], ["Ga", 0.8333, 0.5, 0.453], ["Ga", 0.0, 0.8333, 0.453], ["Ga", 1.0, 0.3333, 0.453], ["N", 0.0, 0.5, 0.4387], ["N", 0.1667, 0.8333, 0.4387], ["N", 0.0, 0.0, 0.4387], ["N", 0.1667, 0.3333, 0.4387], ["N", 0.3333, 0.6667, 0.4387], ["N", 0.3333, 0.1667, 0.4387], ["N", 0.5, 0.5, 0.4387], ["N", 0.6667, 0.8333, 0.4387], ["N", 0.5, 0.0, 0.4387], ["N", 0.6667, 0.3333, 0.4387], ["N", 0.8333, 0.6667, 0.4387], ["N", 0.8333, 0.1667, 0.4387], ["Ga", 0.0, 0.5, 0.3949], ["Ga", 0.1667, 0.8333, 0.3949], ["Ga", 0.0, 0.0, 0.3949], ["Ga", 0.1667, 0.3333, 0.3949], ["Ga", 0.3333, 0.6667, 0.3949], ["Ga", 0.3333, 0.1667, 0.3949], ["Ga", 0.5, 0.5, 0.3949], ["Ga", 0.6667, 0.8333, 0.3949], ["Ga", 0.5, 0.0, 0.3949], ["Ga", 0.6667, 0.3333, 0.3949], ["Ga", 0.8333, 0.6667, 0.3949], ["Ga", 0.8333, 0.1667, 0.3949], ["N", 0.1667, 0.6667, 0.3806], ["N", 0.3333, 1.0, 0.3806], ["N", 0.1667, 0.1667, 0.3806], ["N", 0.3333, 0.5, 0.3806], ["N", 0.5, 0.8333, 0.3806], ["N", 0.5, 0.3333, 0.3806], ["N", 0.6667, 0.6667, 0.3806], ["N", 0.8333, 1.0, 0.3806], ["N", 0.6667, 0.1667, 0.3806], ["N", 0.8333, 0.5, 0.3806], ["N", 0.0, 0.8333, 0.3806], ["N", 1.0, 0.3333, 0.3806], ["H", 0.3333, 1.0, 0.3578], ["H", 0.1667, 0.1667, 0.3578], ["H", 0.3333, 0.5, 0.3578], ["H", 0.5, 0.8333, 0.3578], ["H", 0.6667, 0.6667, 0.3578], ["H", 0.6667, 0.1667, 0.3578], ["H", 0.8333, 0.5, 0.3578], ["H", 0.0, 0.8333, 0.3578], ["H", 1.0, 0.3333, 0.3578], ["Ga", 0.9975, 0.5025, 0.9996], ["Ga", 0.1647, 0.8322, 0.002], ["Ga", 0.9949, 1.0, 0.0018], ["Ga", 0.1656, 0.3357, 0.0027], ["Ga", 0.3311, 0.6664, 0.9978], ["Ga", 0.3241, 0.1662, 0.9973], ["Ga", 0.5014, 0.501, 0.9986], ["Ga", 0.6626, 0.8335, 0.9993], ["Ga", 0.4981, 0.0021, 1.0], ["Ga", 0.6624, 0.3319, 0.0002], ["Ga", 0.8299, 0.6686, 0.9974], ["Ga", 0.8309, 0.168, 0.0002], ["N", 0.1654, 0.6654, 0.0146], ["N", 0.3313, 0.003, 0.0138], ["N", 0.1621, 0.1665, 0.015], ["N", 0.3359, 0.5016, 0.0141], ["N", 0.4956, 0.8345, 0.0136], ["N", 0.4938, 0.3311, 0.013], ["N", 0.6653, 0.6667, 0.0141], ["N", 0.8287, 0.0009, 0.0147], ["N", 0.6636, 0.1673, 0.0147], ["N", 0.8303, 0.5015, 0.0133], ["N", 0.9966, 0.8329, 0.0141], ["N", 0.9973, 0.3364, 0.0143], ["Ga", 0.1671, 0.6661, 0.0579], ["Ga", 0.3336, 0.0012, 0.0576], ["Ga", 0.1667, 0.1665, 0.0583], ["Ga", 0.3349, 0.5012, 0.0577], ["Ga", 0.4992, 0.8334, 0.0574], ["Ga", 0.4986, 0.333, 0.0572], ["Ga", 0.6668, 0.6666, 0.0575], ["Ga", 0.8322, 1.0, 0.0581], ["Ga", 0.6661, 0.1667, 0.058], ["Ga", 0.8331, 0.5008, 0.0574], ["Ga", 0.9988, 0.8326, 0.0579], ["Ga", 0.9991, 0.3339, 0.0581], ["N", 0.0, 0.5, 0.0724], ["N", 0.1667, 0.8333, 0.0724], ["N", 0.0, 0.0, 0.0724], ["N", 0.1667, 0.3333, 0.0724], ["N", 0.3333, 0.6667, 0.0724], ["N", 0.3333, 0.1667, 0.0724], ["N", 0.5, 0.5, 0.0724], ["N", 0.6667, 0.8333, 0.0724], ["N", 0.5, 0.0, 0.0724], ["N", 0.6667, 0.3333, 0.0724], ["N", 0.8333, 0.6667, 0.0724], ["N", 0.8333, 0.1667, 0.0724], ["Ga", 0.0, 0.5, 0.1161], ["Ga", 0.1667, 0.8333, 0.1161], ["Ga", 0.0, 0.0, 0.1161], ["Ga", 0.1667, 0.3333, 0.1161], ["Ga", 0.3333, 0.6667, 0.1161], ["Ga", 0.3333, 0.1667, 0.1161], ["Ga", 0.5, 0.5, 0.1161], ["Ga", 0.6667, 0.8333, 0.1161], ["Ga", 0.5, 0.0, 0.1161], ["Ga", 0.6667, 0.3333, 0.1161], ["Ga", 0.8333, 0.6667, 0.1161], ["Ga", 0.8333, 0.1667, 0.1161], ["N", 0.1667, 0.6667, 0.1304], ["N", 0.3333, 1.0, 0.1304], ["N", 0.1667, 0.1667, 0.1304], ["N", 0.3333, 0.5, 0.1304], ["N", 0.5, 0.8333, 0.1304], ["N", 0.5, 0.3333, 0.1304], ["N", 0.6667, 0.6667, 0.1304], ["N", 0.8333, 1.0, 0.1304], ["N", 0.6667, 0.1667, 0.1304], ["N", 0.8333, 0.5, 0.1304], ["N", 0.0, 0.8333, 0.1304], ["N", 1.0, 0.3333, 0.1304], ["Ga", 0.1667, 0.6667, 0.1742], ["Ga", 0.3333, 1.0, 0.1742], ["Ga", 0.1667, 0.1667, 0.1742], ["Ga", 0.3333, 0.5, 0.1742], ["Ga", 0.5, 0.8333, 0.1742], ["Ga", 0.5, 0.3333, 0.1742], ["Ga", 0.6667, 0.6667, 0.1742], ["Ga", 0.8333, 1.0, 0.1742], ["Ga", 0.6667, 0.1667, 0.1742], ["Ga", 0.8333, 0.5, 0.1742], ["Ga", 0.0, 0.8333, 0.1742], ["Ga", 1.0, 0.3333, 0.1742], ["N", 0.0, 0.5, 0.1885], ["N", 0.1667, 0.8333, 0.1885], ["N", 0.0, 0.0, 0.1885], ["N", 0.1667, 0.3333, 0.1885], ["N", 0.3333, 0.6667, 0.1885], ["N", 0.3333, 0.1667, 0.1885], ["N", 0.5, 0.5, 0.1885], ["N", 0.6667, 0.8333, 0.1885], ["N", 0.5, 0.0, 0.1885], ["N", 0.6667, 0.3333, 0.1885], ["N", 0.8333, 0.6667, 0.1885], ["N", 0.8333, 0.1667, 0.1885], ["Ga", 0.0, 0.5, 0.2322], ["Ga", 0.1667, 0.8333, 0.2322], ["Ga", 0.0, 0.0, 0.2322], ["Ga", 0.1667, 0.3333, 0.2322], ["Ga", 0.3333, 0.6667, 0.2322], ["Ga", 0.3333, 0.1667, 0.2322], ["Ga", 0.5, 0.5, 0.2322], ["Ga", 0.6667, 0.8333, 0.2322], ["Ga", 0.5, 0.0, 0.2322], ["Ga", 0.6667, 0.3333, 0.2322], ["Ga", 0.8333, 0.6667, 0.2322], ["Ga", 0.8333, 0.1667, 0.2322], ["N", 0.1667, 0.6667, 0.2465], ["N", 0.3333, 1.0, 0.2465], ["N", 0.1667, 0.1667, 0.2465], ["N", 0.3333, 0.5, 0.2465], ["N", 0.5, 0.8333, 0.2465], ["N", 0.5, 0.3333, 0.2465], ["N", 0.6667, 0.6667, 0.2465], ["N", 0.8333, 1.0, 0.2465], ["N", 0.6667, 0.1667, 0.2465], ["N", 0.8333, 0.5, 0.2465], ["N", 0.0, 0.8333, 0.2465], ["N", 1.0, 0.3333, 0.2465], ["H", 0.3333, 1.0, 0.2693], ["H", 0.1667, 0.1667, 0.2693], ["H", 0.3333, 0.5, 0.2693], ["H", 0.5, 0.8333, 0.2693], ["H", 0.6667, 0.6667, 0.2693], ["H", 0.6667, 0.1667, 0.2693], ["H", 0.8333, 0.5, 0.2693], ["H", 0.0, 0.8333, 0.2693], ["H", 1.0, 0.3333, 0.2693], ["O", 0.8317, 0.1739, 0.6701], ["N", 0.4986, 0.9874, 0.6726], ["O", 0.7407, 0.3425, 0.9053], ["Zr", 0.3571, 0.5079, 0.7519], ["N", 0.9201, 0.816, 0.8484], ["O", 0.1686, 0.8276, 0.9605], ["O", 0.1567, 0.6948, 0.7279], ["O", 0.4496, 0.102, 0.9002], ["Zr", 0.4355, 0.0886, 0.8563], ["O", 0.2079, 0.9347, 0.7815], ["Zr", 0.4904, 0.6521, 0.9336], ["N", 0.8428, 0.6122, 0.8968], ["Zr", 0.6799, 0.4812, 0.9294], ["O", 0.9773, 0.0029, 0.9599], ["Zr", 0.4927, 0.3289, 0.6897], ["O", 0.0118, 0.5243, 0.9572], ["Zr", 0.3581, 0.3771, 0.8748], ["O", 0.642, 0.2687, 0.8439], ["N", 0.3246, 0.6386, 0.9562], ["Zr", 0.4597, 0.6595, 0.8146], ["O", 0.5237, 0.5068, 0.6647], ["N", 0.2446, 0.4455, 0.7929], ["O", 0.9599, 0.0146, 0.9004], ["O", 0.1703, 0.3441, 0.8484], ["N", 0.172, 0.8371, 0.6743], ["O", 0.2168, 0.1856, 0.8931], ["Zr", 0.2691, 0.7978, 0.7678], ["O", 0.2776, 0.6287, 0.8403], ["N", 0.2821, 0.1444, 0.955], ["N", 0.0952, 0.6265, 0.7886], ["O", 0.4035, 0.9448, 0.736], ["O", 0.14, 0.4311, 0.7314], ["Zr", 0.4052, 0.129, 0.7559], ["Zr", 0.0964, 0.4739, 0.8194], ["Zr", 0.7653, 0.6651, 0.7558], ["O", 0.917, 0.3257, 0.8474], ["O", 0.0506, 0.0859, 0.8389], ["O", 0.3228, 0.5011, 0.9044], ["Zr", 0.7085, 0.6602, 0.865], ["N", 0.3322, 0.1793, 0.6692], ["Zr", 0.8422, 0.9386, 0.6992], ["O", 0.379, 0.2815, 0.7808], ["O", 0.6765, 0.8228, 0.6679], ["O", 0.8151, 0.1775, 0.9597], ["Zr", 0.6559, 0.1428, 0.6957], ["Zr", 0.5866, 0.8511, 0.757], ["O", 0.0234, 0.6019, 0.8455], ["Zr", 0.5591, 0.3673, 0.8158], ["Zr", 0.3358, 0.8224, 0.6947], ["Zr", 0.851, 0.9279, 0.8171], ["O", 0.8407, 0.658, 0.6677], ["N", 0.5569, 0.2379, 0.7252], ["Zr", 0.0224, 0.3271, 0.6929], ["Sc", 0.7182, 0.3476, 0.7544], ["O", 0.7252, 0.0733, 0.8994], ["N", 0.5505, 0.649, 0.7737], ["Zr", 0.7258, 0.1536, 0.8171], ["Zr", 0.1564, 0.4851, 0.9331], ["Zr", 0.8151, 0.8491, 0.9333], ["Zr", 0.8287, 0.4488, 0.8673], ["O", 0.6579, 0.329, 0.9586], ["Zr", 0.9754, 0.686, 0.6978], ["Zr", 0.2283, 0.7344, 0.8699], ["Zr", 0.318, 0.0029, 0.9363], ["Zr", 0.9847, 0.1952, 0.8707], ["N", 0.8626, 0.5538, 0.736], ["N", 0.905, 0.8077, 0.7859], ["O", 0.9056, 0.3306, 0.7858], ["O", 0.8077, 0.0595, 0.8457], ["O", 0.495, 0.0258, 0.9576], ["O", 0.4204, 0.8309, 0.8867], ["N", 0.2145, 0.8963, 0.8463], ["O", 0.1439, 0.8746, 0.9062], ["O", 0.6487, 0.3058, 0.6686], ["Sc", 0.0642, 0.9726, 0.7571], ["O", 0.4139, 0.6961, 0.7264], ["O", 0.7397, 0.5232, 0.8378], ["O", 0.1613, 0.3341, 0.667], ["O", 0.0412, 0.2933, 0.9094], ["O", 0.4537, 0.4642, 0.7191], ["O", 0.5841, 0.2014, 0.7875], ["O", 0.106, 0.5993, 0.9027], ["O", 0.3685, 0.6801, 0.669], ["O", 0.9922, 0.999, 0.6665], ["O", 0.5263, 0.5104, 0.9558], ["O", 0.1532, 0.329, 0.9612], ["Zr", 0.2158, 0.2498, 0.8092], ["O", 0.0482, 0.1241, 0.7811], ["Zr", 0.0358, 0.7623, 0.8172], ["Zr", 0.1186, 0.1659, 0.9347], ["N", 0.963, 0.853, 0.7196], ["O", 0.4806, 0.4956, 0.8372], ["O", 0.5513, 0.0054, 0.8387], ["O", 0.8516, 0.2969, 0.7286], ["N", 0.6547, 0.8188, 0.9576], ["Zr", 0.522, 0.6541, 0.6912], ["Sc", 0.8969, 0.1645, 0.7564], ["Sc", 0.1626, 0.023, 0.6897], ["O", 0.2397, 0.0954, 0.7315], ["O", 0.0046, 0.4914, 0.6735], ["O", 0.5522, 0.4624, 0.8934], ["N", 0.6576, 0.7621, 0.899], ["N", 0.8356, 0.6747, 0.9538], ["N", 0.4311, 0.8017, 0.7878], ["Zr", 0.0129, 0.6856, 0.9314], ["O", 0.6717, 0.4763, 0.7784], ["N", 0.3669, 0.222, 0.8404], ["Zr", 0.6226, 0.9069, 0.873], ["O", 0.7009, 0.0058, 0.7226], ["Zr", 0.6767, 0.167, 0.9324], ["Zr", 0.018, 0.5083, 0.7497], ["Zr", 0.0908, 0.9679, 0.8709], ["N", 0.748, 0.0161, 0.7857], ["N", 0.6518, 0.7865, 0.8367], ["O", 0.9785, 0.1285, 0.7188], ["O", 0.6862, 0.757, 0.7238]]}, "definitions": "The barrier for holes is the channel's valence edge less the insulator's, and that for electrons is the insulator's conduction edge less the channel's. By our own rule, the glass's valence edge passes over one filled level for every 20 anions, which in oxides usually puts it 0.2 to 0.7 eV under the highest, and with nitrogen can put it further. Its conduction edge passes over up to as many empty levels that are spread over fewer than ten atoms.", "run_times": ["r²SCAN and HSE06 on the channel's crystal (4 atoms): 11 s on 16 vCPUs (Intel Xeon).", "melt, quench and vibrations of the glass with PET-MAD, 6 runs (105 atoms): 1,073 to 1,722 s each on 4 vCPUs (AMD EPYC, Intel Xeon).", "r²SCAN relaxation of the glass in the DFT code, 6 runs (105 atoms): 240 to 597 s each on 16 vCPUs (Intel Xeon).", "levels of the glass in the DFT code, once with HSE06 and twice with dielectric-dependent PBE0, 6 runs (105 atoms): 336 to 486 s each on 16 vCPUs (Intel Xeon).", "melt and quench of the insulator on the channel with PET-MAD, 10 runs (284 atoms): 805 to 1,243 s each on 16 vCPUs (AMD EPYC, Intel Xeon).", "r²SCAN relaxation of the stack in the DFT code, 10 runs (374 atoms): 379 to 1,194 s each on 16 vCPUs (Intel Xeon)."]}